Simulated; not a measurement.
{"formula": "PtCuSi", "space_group": "Pnma", "property": "Bader charges", "method": {"name": "r²SCAN, with Bader's analysis of the density", "program": "our DFT code", "known_error": "In our tests on over 100 crystals, our DFT code's and VASP's mean charges of an element differed by 0.01 e in the median, and by about 0.3 e at most, in perchlorates, where our DFT code's match a calculation with all the electrons."}, "notes": ["A Bader charge is not an oxidation state: in a salt it's usually smaller, and in an alloy it also counts how the atoms share the space.", "Our own script averages the atoms' charges, and gives any maximum of the density on a bond between two like atoms of a non-metal or metalloid to those atoms.", "Electrons between the atoms, as in an electride, count as an atom's unless the density has a maximum there.", "The values leave out spin–orbit coupling."], "structure": {"cell": {"a": 6.294, "b": 3.941, "c": 6.946}, "sites": [["Pt", "4c", 0.1577, 0.25, 0.0131], ["Cu", "4c", 0.0653, 0.25, 0.6184], ["Si", "4c", 0.2945, 0.25, 0.3289]], "relaxed_in": "r²SCAN", "starting_structure": "a calculated one from the Alexandria database"}, "values": {"mean_charges_e": {"Pt": -1.46, "Cu": 0.25, "Si": 1.2}, "mean_basin_volumes_Å3": {"Pt": 20.7, "Cu": 12.1, "Si": 10.3}}, "ground_state": {"method": "r²SCAN", "program": "our DFT code", "energy_above_hull_meV_per_atom": 70, "magnetic_order": "none"}, "run_times": {"this_property": ["Our DFT code, r²SCAN single point with Bader charges (12 atoms, 540 k-points): 23 s on 16 vCPUs (Intel Xeon)."]}}